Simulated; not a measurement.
{"formula": "CrNi15Zn4", "space_group": "P4/mmm", "property": "magnetic moments under pressure", "method": {"name": "r²SCAN, from cells of slightly less and more volume with the shape and atoms relaxed, at 0 K", "program": "dft", "known_error": "In our tests of r²SCAN on three strongly magnetic metals, the net moment's fall with pressure was within 12% of the measured one in two of them, but three times too small in YFe₂, and in 29 crystals whose d ln m/d ln V was 1 or more, another meta-GGA found no magnetic order in half, and typically differed by a factor of two in the rest."}, "notes": ["The remaining notes are on the crystal's structure and ground state.", "r²SCAN puts the magnetic metals Cr, Fe and Co too low in energy beside many of their compounds, so one that has been made can seem unstable, most of all where that element is among its competing phases.", "r²SCAN can give a metal moments that are too large, or that the real one lacks, and can choose the wrong order."], "values": {"log_moment_slope_with_log_volume": 1.41, "hydrostatic_bulk_modulus_GPa": 193}, "structure": {"cell": {"a": 3.527, "c": 17.667}, "sites": [["Cr", "1a", 0, 0, 0], ["Ni", "1c", 0.5, 0.5, 0], ["Ni", "2e", 0, 0.5, 0.5], ["Ni", "2h", 0.5, 0.5, 0.1993], ["Ni", "2h", 0.5, 0.5, 0.3998], ["Ni", "4i", 0, 0.5, 0.0988], ["Ni", "4i", 0, 0.5, 0.2995], ["Zn", "2g", 0, 0, 0.2002], ["Zn", "2g", 0, 0, 0.3999]], "relaxed_in": "r²SCAN", "starting_structure": "a calculated one from the Alexandria database"}, "ground_state": {"method": "r²SCAN", "program": "dft", "energy_above_hull_meV_per_atom": 13, "magnetic_order": "ferrimagnetic"}, "notes_on_the_results": {"notes": ["With 2% less and more volume (steps of 0.02 in ln V), and the shape and atoms relaxed, in the same magnetic order, the pressure changes by +4.06 and −3.68 GPa, which is a bulk modulus of 193 GPa. Each 1% of volume changes a by 0.33% and c by 0.34%.", "The integral of the spin density's size, which is 0.54 μB per atom, changes by −2.84% when squeezed and by +2.80% when stretched, so d ln m/d ln V is 1.41. The net moment changes by −0.034 and +0.035 μB per formula unit."]}, "run_times": {"this_property": ["r²SCAN relaxation in a fixed cell, 7 runs (20 atoms, 392 k-points, spin-polarised): from 26 s (1 step) to 98 s (3 steps) on 16 vCPUs, summing to 7.4 min."]}}